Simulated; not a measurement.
{"formula": "Mg3Pt2Ge3", "space_group": "Cmcm", "property": "relaxed structure and formation energy", "method": {"name": "r²SCAN", "program": "our DFT code", "known_error": "On alloys and other crystals with few anions or none in our tests, it missed measured formation enthalpies by 0.05 eV per atom and volumes by 1.5% on average. Its competing phases and elements may have used any of our builds. Put on one zero, their energies agreed within 0.13 meV per atom in nine of ten, but about one magnetic run in fifty ended in another state."}, "notes": ["A learned potential took the relaxation's first steps, and DFT finished it. No distortion of lower symmetry was looked for, except any that an order of spins or orbitals brings, so the crystal may be unstable against one.", "The values with spin–orbit coupling rest on a further run, with no atom moved. All the others leave it out. In our tests on six compounds, our DFT code and VASP differed by 0.01 eV per atom on average in the coupling's effect on the formation energy.", "The hull is built from a list of measured and predicted phases of these elements, in the same method. Most of those were relaxed by a learned potential and then loosely by DFT, which in a few left the potential's cell as it was.", "In our tests the cohesive energies of 22 transition metals missed by 0.4 eV per atom on average, and a compound carries its elements' errors in proportion.", "The states at the Fermi level are averaged over about 0.1 eV.", "A label such as Mg1 counts that element's sites, in the structure's order.", "The formation energy is relative to hcp Mg, fcc Pt and diamond Ge.", "Our list of phases has no other structure of this formula, so none was compared."], "values": {"formation_energy_eV_per_atom": -0.553, "energy_above_hull_meV_per_atom": 14, "cohesive_energy_eV_per_atom": 4.07, "band_gap_eV": 0.0, "states_at_fermi_level_per_eV_per_atom": 0.29, "unenhanced_sommerfeld_coefficient_mJ_per_K2_per_mol_of_atoms": 0.69, "density_g_per_cm3": 7.94, "volume_Å3_per_atom": 17.8, "magnetic_order": "none", "formation_energy_with_spin_orbit_eV_per_atom": -0.541, "band_gap_with_spin_orbit_eV": 0.0, "states_at_fermi_level_with_spin_orbit_per_eV_per_atom": 0.28, "dimensions_of_bonding": 3, "is_polar": false, "nearest_neighbours_Å": {"Pt–Ge": 2.48, "Mg–Ge": 2.75, "Mg–Pt": 2.77}, "neighbours": {"Mg1": "5 Ge (1 at 2.75, 2 at 2.94 and 2 at 3.08 Å), 4 Pt at 2.96 Å and 6 Mg (2 at 3.23 and 4 at 3.50 Å)", "Mg2": "3 Pt (1 at 2.77 and 2 at 2.94 Å), 7 Ge at 2.83 to 3.16 Å and 3 Mg (1 at 3.23 and 2 at 3.50 Å) [1 more Pt at 3.49 Å]", "Pt": "4 Ge (2 at 2.48, 1 at 2.50 and 1 at 2.59 Å) and 5 Mg (1 at 2.77, 2 at 2.94 and 2 at 2.96 Å)", "Ge1": "2 Pt at 2.50 Å (108° apart) and 7 Mg (1 at 2.75, 4 at 2.83 and 2 at 2.94 Å)", "Ge2": "3 Pt (2 at 2.48 and 1 at 2.59 Å), 1 Ge at 2.53 Å and 6 Mg at 3.06 to 3.16 Å"}, "shortest_distances_of_other_pairs_Å": {"Pt–Pt": 3.78}, "lowest_mixture_of_other_formulas": [{"formula": "Mg3Pt2Ge2", "space_group": "Pbcm", "share_of_atoms": 0.875, "formation_energy_eV_per_atom": -0.648, "structure_is_by_analogy": true}, {"formula": "Ge", "share_of_atoms": 0.125}], "energy_above_that_mixture_meV_per_atom": 14}, "structure": {"cell": {"a": 4.161, "b": 9.639, "c": 14.197}, "sites": [["Mg", "4c", 0, 0.146, 0.25], ["Mg", "8f", 0, 0.4225, 0.1218], ["Pt", "8f", 0, 0.2913, 0.6076], ["Ge", "4c", 0, 0.8607, 0.25], ["Ge", "8f", 0, 0.1218, 0.0335]], "relaxed_in": "r²SCAN", "before_relaxation": {"source": "a guess, made by putting other elements into a known structure and scaling its cell", "space_group": "Cmcm", "cell": {"a": 4.227, "b": 9.818, "c": 13.79}, "sites": [["Mg", "4c", 0, 0.1492, 0.25], ["Mg", "8f", 0, 0.4228, 0.1178], ["Pt", "8f", 0, 0.29, 0.6059], ["Ge", "4c", 0, 0.8668, 0.25], ["Ge", "8f", 0, 0.1179, 0.0367]]}}, "notes_on_the_results": {"notes": ["No lower state came from starting with parallel or opposed spins."]}, "run_times": {"relaxation_and_ground_state": ["The learned potential PET-MAD, first guess at the structure, which DFT may not use (16 atoms): 9 s on 4 vCPUs (AMD EPYC).", "Our DFT code, r²SCAN single point, 3 runs (16 atoms): from 20 s (120 k-points, light settings) to 31 s (40 k-points, spin-polarised) on 4 vCPUs (Intel Xeon), summing to 77 s.", "Our DFT code, r²SCAN single point, 8 runs: from 17 s to 37 s (both of those: 16 atoms, 120 k-points, spin-polarised, light settings) on 16 vCPUs, summing to 3.1 min.", "Our DFT code, r²SCAN relaxation, 2 runs (16 atoms): 13 s (160 k-points, 8 steps) and 46 s (300 k-points, 6 steps) on 16 vCPUs.", "Our DFT code, r²SCAN single point with band energies (16 atoms, 160 k-points, bands at 169 k-points): 25 s on 16 vCPUs (Intel Xeon).", "Our DFT code, r²SCAN single point with density of states (16 atoms, 96 k-points, 768-point k-mesh for the density of states): 10 s on 16 vCPUs (AMD EPYC).", "Our DFT code, r²SCAN+SOC single point with density of states (16 atoms, 96 k-points, 768-point k-mesh for the density of states): 85 s on 16 vCPUs (Intel Xeon).", "Together these used 1.7 vCPU-hours."]}}